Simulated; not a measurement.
{"formula": "Na5NbO5", "space_group": "C2/c", "property": "relaxed structure and formation energy", "method": {"name": "r²SCAN", "program": "dft", "known_error": "On oxides and halides in our tests, it missed measured formation enthalpies by 0.07 eV per atom and volumes by 1% on average. Its competing phases and elements may have used any of our builds. Put on one zero, their energies agreed within 0.13 meV per atom in nine of ten, but about one magnetic run in fifty ended in another state."}, "notes": ["A learned potential took the relaxation's first steps, and DFT finished it. No distortion of lower symmetry was looked for, except any that an order of spins or orbitals brings, so the crystal may be unstable against one.", "The hull is built from a list of measured and predicted phases of these elements, in the same method. Most of those were relaxed by a learned potential and then loosely by DFT, which in a few left the potential's cell as it was.", "In our tests the cohesive energies of 22 transition metals missed by 0.4 eV per atom on average, and a compound carries its elements' errors in proportion.", "A label such as Na1 counts that element's sites, in the structure's order.", "The formation energy is relative to bcc Na, bcc Nb and O₂ molecules.", "In a wide-gap oxide of Ti, V, Nb, Ta, Mo or W, the gap in r²SCAN is typically 0 to 15% below the measured edge of absorption, by our tests."], "caution": "Some of these results are doubtful; see the notes after them.", "values": {"formation_energy_eV_per_atom": -2.146, "energy_above_hull_meV_per_atom": 0, "cohesive_energy_eV_per_atom": 4.51, "band_gap_eV": 3.14, "gap_is_direct": true, "least_direct_gap_eV": 3.14, "density_g_per_cm3": 3.13, "volume_Å3_per_atom": 13.88, "magnetic_order": "none", "dimensions_of_bonding": 3, "is_polar": false, "nearest_neighbours_Å": {"Nb–O": 1.89, "Na–O": 2.27}, "neighbours": {"Na1": "5 O (2 at 2.28, 2 at 2.30 and 1 at 2.41 Å)", "Na2": "4 O at 2.27 to 2.41 Å [NaO₄, with angles of 74 to 150°]", "Na3": "5 O at 2.32 to 2.44 Å [distorted NaO₅ square pyramid]", "Nb": "5 O (1 at 1.89, 2 at 1.92 and 2 at 2.01 Å) [NbO₅ trigonal bipyramid]", "O1 and O3": "1 Nb at 1.89 to 2.01 Å and 5 Na at 2.27 to 2.44 Å", "O2": "1 Nb at 1.92 Å and 4 Na at 2.29 to 2.42 Å"}, "shortest_distances_of_other_pairs_Å": {"Na–Na": 2.83, "Na–Nb": 3.21}, "lowest_mixture_of_other_formulas": [{"formula": "Na3NbO4", "space_group": "C2/m", "share_of_atoms": 0.727, "formation_energy_eV_per_atom": -2.438, "structure_is_from": "the Materials Project"}, {"formula": "Na2O", "space_group": "Fm-3m", "share_of_atoms": 0.273, "formation_energy_eV_per_atom": -1.356, "structure_is_from": "the Materials Project"}], "energy_above_that_mixture_meV_per_atom": -3}, "measured": ["Measured at an unlisted temperature: a = 6.240 Å, b = 10.200 Å, c = 10.013 Å and β = 106.73° (Darriet et al., Zeitschrift für anorganische und allgemeine Chemie 485, 115, 1982; COD 1534392). The relaxed volume is 0.1% larger. In the measured cell, the relaxed fractional coordinates put every atom within 0.03 Å of its measured place.", "Measured: volume 13.87 Å³/atom (diffraction)."], "structure": {"cell": {"a": 6.268, "b": 10.183, "c": 9.991, "beta": 106.73}, "sites": [["Na", "4e", 0, 0.1689, 0.25], ["Na", "8f", 0.1656, 0.3416, 0.0783], ["Na", "8f", 0.1707, 0.1147, 0.5498], ["Nb", "4e", 0, 0.5918, 0.25], ["O", "4e", 0, 0.406, 0.25], ["O", "8f", 0.132, 0.3295, 0.6182], ["O", "8f", 0.2027, 0.1072, 0.1044]], "relaxed_in": "r²SCAN", "before_relaxation": {"source": "a measured one from the Crystallography Open Database", "space_group": "C2/c", "cell": {"a": 6.24, "b": 10.2, "c": 10.013, "beta": 106.73}, "sites": [["Na", "4e", 0, 0.1691, 0.25], ["Na", "8f", 0.1675, 0.3427, 0.0787], ["Na", "8f", 0.1703, 0.1147, 0.5498], ["Nb", "4e", 0, 0.5924, 0.25], ["O", "4e", 0, 0.4081, 0.25], ["O", "8f", 0.13, 0.3288, 0.62], ["O", "8f", 0.2044, 0.1066, 0.1059]]}}, "notes_on_the_results": {"notes": ["Through its 5 O, Na1 shares edges with 6 Na and 2 Nb, and corners with 6 Na (Na–O–Na 113 to 158°) and 1 Nb. Through its 4 O, Na2 shares edges with 4 Na and 1 Nb, and corners with 7 Na (Na–O–Na 89 to 160°) and 2 Nb. Through its 5 O, Na3 shares edges with 6 Na and 1 Nb, and corners with 6 Na (Na–O–Na 89 to 170°) and 3 Nb. Through its 5 O, Nb shares edges with 6 Na, and corners with 11 Na.", "Learned potentials relaxed some other structures of this formula and put them higher, and DFT didn't calculate them, so one may still be lower. The nearest is in space group C2/m, and is estimated to lie about 35 meV per atom higher.", "The relaxed crystal is itself among the listed phases, one from the Materials Project, and the Materials Project or the COD lists a sample in its space group.", "No moments survive from a start with parallel spins.", "The band gap is direct, at Γ."]}, "run_times": {"relaxation_and_ground_state": ["The learned potential PET-MAD, first guess at the structure, which DFT may not use (22 atoms): 14 s on 4 vCPUs (Intel Xeon).", "r²SCAN single point, 2 runs (22 atoms): 9 s (45 k-points, spin-polarised) and 10 s (135 k-points) on 16 vCPUs (AMD EPYC).", "r²SCAN relaxation (22 atoms, 45 k-points, 6 steps): 11 s on 16 vCPUs (AMD EPYC).", "r²SCAN single point with band energies (22 atoms, 45 k-points, bands at 85 k-points): 19 s on 16 vCPUs (Intel Xeon).", "r²SCAN single point with band energies (22 atoms, 45 k-points, bands at 5 k-points): 12 s on 4 vCPUs (AMD EPYC).", "Together these used 15 vCPU-minutes."]}}